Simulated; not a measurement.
{"formula": "Fr2NbAt6", "space_group": "I4/mmm", "property": "electric field gradients and quadrupole couplings", "method": {"name": "r²SCAN+rVV10", "program": "dft", "known_error": "In our tests on 74 crystals, none a known magnet or with a U, 83 quadrupole couplings lay typically 10% from the measured ones, but small ones can be far off, and in four salts with nearly degenerate d orbitals Fe's Mössbauer splittings were mostly 1.6 to 3 times too large."}, "notes": ["The gradients are for atoms at rest. Vzz is the tensor's principal value of largest size. A coupling is the size of eQVzz/h, for the isotope's tabulated quadrupole moment Q (Stone, IAEA, INDC(NDS)-0833, 2021). A site's number counts its element's sites in the structure's order.", "Spin–orbit coupling is left out, which can move the gradients at and beside At. In our tests it moved some heavy elements' by next to nothing, and Bi's in Bi₂Se₃ by over half.", "We haven't compared a gradient at Fr, At1 and At2 with measurement, so the known error doesn't cover it.", "The gradients are those of the magnetic state, whose order, uneven filling of the orbitals or slight distortion can give a site a gradient or an asymmetry that the structure's symmetry forbids. Where it makes a site's atoms differ, the largest is given. An NQR line leaves out the hyperfine field of that order, which would split it.", "The remaining notes are on the crystal's structure and ground state.", "Nearly all the compounds of At and Fr from which the hull is built are copies of like elements' compounds, so a missing competing phase is likelier than usual.", "Spin–orbit coupling, left out unless a result names it, is strong in At. In our r²SCAN tests it raised four astatides' formation energies by 0.2 eV per At atom, lowered KAtF₄'s by as much, and narrowed the astatides' gaps by up to 0.9 eV.", "The ground state's band edges weren't searched for again with spin–orbit coupling, so its gap with that may be too wide. The ground state's two gaps alone don't show whether spin–orbit coupling has inverted the bands.", "r²SCAN+rVV10 can choose the wrong magnetic order, or give one to a crystal that really has none."], "caution": "The crystal's structure or ground state is in some doubt; see the notes after the results.", "structure": {"cell": {"a": 8.545, "c": 11.36}, "sites": [["Fr", "4d", 0, 0.5, 0.25], ["Nb", "2a", 0, 0, 0], ["At", "4e", 0, 0, 0.2531], ["At", "8h", 0.2426, 0.2426, 0]], "relaxed_in": "r²SCAN+rVV10", "starting_structure": "a guess, made by putting other elements into another crystal's structure, with its cell estimated from like compounds, by learned potentials and a fit to DFT's volumes"}, "values": {"sites": {"Fr": {"Vzz_1e21_V_per_m2": -3.41, "asymmetry": 0.0}, "Nb": {"Vzz_1e21_V_per_m2": 11.3, "asymmetry": 0.0, "Vzz_axis": "along c (towards a neighbouring At)", "isotope": "93Nb", "quadrupole_coupling_size_MHz": 87.1, "highest_NQR_line_MHz": 14.5}, "At1": {"Vzz_1e21_V_per_m2": 55.5, "asymmetry": 0.0}, "At2": {"Vzz_1e21_V_per_m2": 64.6, "asymmetry": 0.39}}}, "ground_state": {"method": "r²SCAN+rVV10", "program": "dft", "energy_above_hull_meV_per_atom": 0, "magnetic_order": "antiferromagnetic"}, "notes_on_the_results": {"notes": ["By Löwdin's projections, Nb's d orbitals hold 3.89 electrons, and dxy + dx²−y² − (dxz + dyz)/2 − dz² is +0.57, with z along the axis of Vzz. These counts move charge from anions to cations, so they compare only between sites with like neighbours, and to about 0.03 electron. A positive imbalance makes Vzz more positive, but uneven p orbitals, which aren't counted, often outweigh it.", "The remaining notes are on the crystal's structure and ground state.", "The crystal's relaxation began in space group Fm-3m with 9 atoms in the primitive cell, and didn't keep that symmetry.", "Calculated moments can open a gap as narrow as this crystal's in one that is really a metal, as r²SCAN's do in TaSe₂, though a real gap may also be wider."]}, "run_times": {"this_property": ["r²SCAN+rVV10 single point with electric field gradients (18 atoms, 54 k-points, spin-polarised): 23 s on 16 vCPUs (AMD EPYC).", "r²SCAN+rVV10 single point (18 atoms, 54 k-points, spin-polarised): 92 s on 16 vCPUs (Intel Xeon).", "Together these used 31 vCPU-minutes."]}}